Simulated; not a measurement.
{"formula": "KMgCl2F", "space_group": "P4/mmm", "property": "refractive index and optical absorption", "method": {"name": "r²SCAN by independent particles, moved to HSE06's gap, without excitons, local fields, phonons or spin–orbit coupling", "program": "dft", "known_error": "In our tests on 54 crystals with direct gaps over 1.2 eV, it missed the refractive index measured below the gap by 3% on average, while Abbe numbers were about a quarter too high, and absorption near the edge was often only half the measured."}, "notes": ["The onsets rest on HSE06's gap, which is too narrow in such halides, and leave out excitons, which lower a real edge and so take back part of that error. In our tests on five, that gap lay from 1.5 eV under the measured edge of absorption to 0.3 above it.", "The remaining notes are on the crystal's structure and ground state.", "The gap of a halide in r²SCAN is typically 25 to 35% too narrow, by our tests."], "values": {"refractive_index_at_long_wavelengths": 1.61, "electronic_permittivity": 2.59, "refractive_index_at_589_nm": 1.62, "refractive_index_at_589_nm_by_polarisation": {"across c": 1.64, "along c": 1.58}, "birefringence_at_long_wavelengths": 0.056, "birefringence_at_589_nm": 0.06, "abbe_number": 58, "onset_of_direct_absorption_at_1_per_μm_eV": 7.15, "onset_above_band_gap_eV": 0.4, "onset_of_direct_absorption_at_10_per_μm_eV": 7.98, "direct_absorption_at_589_nm_per_μm": 0, "efficiency_of_an_ideal_solar_cell_0.5_μm_thick_by_direct_absorption_percent": 0.0}, "structure": {"cell": {"a": 5.115, "c": 3.862}, "sites": [["K", "1a", 0, 0, 0], ["Mg", "1d", 0.5, 0.5, 0.5], ["Cl", "2e", 0, 0.5, 0.5], ["F", "1c", 0.5, 0.5, 0]], "relaxed_in": "r²SCAN", "starting_structure": "a calculated one from the Alexandria database"}, "ground_state": {"method": "r²SCAN", "program": "dft", "energy_above_hull_meV_per_atom": 47, "magnetic_order": "none"}, "notes_on_the_results": {"notes": ["Every transition is moved up by 0.64 eV, which makes the least direct gap 6.83 eV, as in HSE06. The band gap in HSE06 is 6.75 eV, and without phonons nothing is absorbed between the two.", "The transition across r²SCAN's least direct gap, at Γ, is forbidden or nearly so: its Kane energy 2|p|²/m is under 0.01 eV. The first transition at that point whose mean Kane energy is 1 eV or more lies 0.19 eV higher.", "Direct absorption that is under 1 per μm, but can still matter in a thick piece, begins at the least direct gap of 6.83 eV.", "Some polarisation reaches 1 per μm at 7.05 eV, and at 7.17 eV all of them do, a spread of 0.12 eV. By axis, it is first reached at 7.17 eV across c and 7.05 eV along c.", "Up to 14 eV, the mean ε₂, smoothed by 0.1 eV, has a peak of 4.2 at 10.3 eV."]}, "run_times": {"this_property": ["HSE06 single point with band energies (5 atoms, 54 k-points, bands at 2 k-points): 9 s on 16 vCPUs (Intel Xeon).", "r²SCAN single point with independent-particle optics (5 atoms, 160 k-points, 80-point k-mesh for the optics, 42 bands, k·p interpolation between the k-points): 19 s on 4 vCPUs (Intel Xeon).", "r²SCAN single point with independent-particle optics (5 atoms, 160 k-points, 1 k-point for the optics, 14 empty bands): 6 s on 4 vCPUs (Intel Xeon).", "Together these used 4.1 vCPU-minutes."]}}